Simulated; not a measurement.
{"formula": "RbVOBr4", "space_group": "C2", "property": "effective masses", "method": {"name": "r²SCAN+rVV10 without spin–orbit coupling or phonons, as the bare bands' conductivity masses, averaged over each edge's carriers at 300 K", "program": "The DFT code and BoltzTraP2 26.3.1"}, "notes": ["A carrier's mass is the harmonic mean over directions.", "The distance to the next band is the least at one k-point, among the states within 0.1 eV of the edge.", "Coordinates of k are in the reciprocal axes of the conventional cell."], "caution": "Some of these results are doubtful; see the notes after them.", "structure": {"cell": {"a": 12.312, "b": 4.419, "c": 7.472, "beta": 108.79}, "sites": [["Rb", "2a", 0, 0, 0], ["V", "2b", 0, 0.3951, 0.5], ["O", "2b", 0, 0.0402, 0.5], ["Br", "4c", 0.1412, 0.5062, 0.3473], ["Br", "4c", 0.1503, 0.5016, 0.8026]], "relaxed_in": "r²SCAN+rVV10", "starting_structure": "a calculated one from the Alexandria database"}, "values": {"electron_mass_mₑ": 4.3, "electron_masses_by_direction_mₑ": {"at 6° from c": 1.8, "along b": 12, "at 6° from the normal to the bc plane": 14}, "electron_density_of_states_mass_mₑ": 6.7, "effective_density_of_conduction_states_at_300_K_per_cm3": 4.3e+20, "conduction_bottom_at": "Γ", "distance_to_the_next_conduction_band_eV": 1.28, "hole_mass_mₑ": 3.6, "hole_masses_by_direction_mₑ": {"at 9° from c": 1.8, "at 9° from the normal to the bc plane": 5.1, "along b": 17}, "hole_density_of_states_mass_mₑ": 8.4, "effective_density_of_valence_states_at_300_K_per_cm3": 6.1e+20, "valence_top_at": "near k = (0.78, 0.06, −0.06)", "distance_to_the_next_valence_band_eV": 0.13}, "ground_state": {"method": "r²SCAN+rVV10", "program": "dft", "energy_above_hull_meV_per_atom": 24, "magnetic_order": "none"}, "notes_on_the_results": {"notes": ["With spin–orbit coupling the conduction bottom is at a point near k = (0.18, 0, 0.05), so the electrons' masses may differ from these.", "The gap of these bands, 1.01 eV, is well under HSE06's with spin–orbit coupling, 1.92, so their edges may be other states than the real ones, or have other shapes.", "The remaining notes are on the crystal's structure and ground state.", "The crystal's strongest bonds, judged by their lengths, formed layers before its relaxation, and now form a three-dimensional network.", "At its size, the gap in r²SCAN+rVV10 is typically 20 to 40% too narrow, by our tests, and can be under half the real one."], "on_the_method": {"known_error": "We have no test on bands as narrow as its electrons' and holes', whose masses depend strongly on the functional, and whose real carriers often hop as small polarons."}}, "run_times": {"this_property": ["r²SCAN+rVV10 single point with band energies, 2 runs (7 atoms, 50 k-points): 16 s (bands at 1 k-point) and 17 s (bands at 86 k-points) on 4 vCPUs.", "r²SCAN+rVV10 single point with band energies, 4 runs (7 atoms, 50 k-points): from 10 s (bands at 296 k-points) to 13 s (bands at 320 k-points) on 16 vCPUs (AMD EPYC), summing to 45 s.", "BoltzTraP2, band interpolation and Boltzmann transport (7 atoms, 4 bands, 602 irreducible k-points): 7 s on 4 vCPUs (Intel Xeon).", "Together these used 15 vCPU-minutes."]}}